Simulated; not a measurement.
{"formula": "RbCuCoBr5", "space_group": "C2/c", "property": "orbital make-up of the electronic states", "method": {"name": "r²SCAN+U+rVV10 (U = 2.3 eV on Co), with Löwdin's projections of the states", "program": "our DFT code", "known_error": "In our tests on eleven compounds of Cr to Ni, VASP's U, which acts on other orbitals than our DFT code's, gave the d states 1 to 9 points more of the valence edge, in one made the lowest empty state another band's, and moved the d states' centre up by up to 0.4 eV and the anion's p down by up to 0.6 in the five where those were compared, while another choice of orbitals often changes a share by 10 to 60% of itself."}, "notes": ["Our DFT code projects the states on free atoms' orbitals, made orthogonal by Löwdin's method, and our own script averages over energy, so counts and shares are approximate.", "A shell's centre is the mean energy of the middle 80% of its filled states, over all its element's atoms, and its marks are the means around their 10% and 90% points. Its count includes its share of the bonds, so a formally empty shell has one too.", "Energies are from the valence-band top, and states are counted down to −12 eV, or −17 for Rb 4p and Br 4p. A shell may have gaps between its marks, so its centre is a mean and needn't be a level. Weight in a distant band can pull a mark far out, and the centre too.", "The U lowers the filled states of the shell that it acts on and raises the empty ones, so these figures depend on its size.", "The shares of the highest filled and the lowest empty state are means over any states that are degenerate with them. Those within 0.3 eV can differ, since a flatter band nearby can outweigh that state.", "The rest of the states lies in shells that aren't named, such as most elements' outer s, or in no orbital, as between the atoms. Most metals' empty p shells aren't projected on, so their neighbours' counts and shares take in part of that weight.", "These states are calculated without spin–orbit coupling, which would split Br 4p and Rb 4p.", "The remaining notes are on the crystal's structure and ground state.", "r²SCAN binds monovalent Cu in halides too weakly against divalent Cu and the metal, by 0.3 to 0.5 eV for each Cu atom in our tests against measurement. So it makes the real CuCl, CuBr and CuI unstable, and halides with less Cu too stable.", "r²SCAN+U+rVV10 can choose the wrong magnetic order, or give one to a crystal that really has none."], "caution": "The crystal's structure or ground state is in some doubt; see the notes after the results.", "values": {"filled_shells": {"Rb 4p": {"electrons_per_atom": 6.0, "centre_eV": -9.29, "lower_mark_eV": -9.3, "upper_mark_eV": -9.2}, "Cu 3d": {"electrons_per_atom": 9.5, "centre_eV": -2.08, "lower_mark_eV": -3.7, "upper_mark_eV": -0.8}, "Co 3d": {"electrons_per_atom": 7.3, "centre_eV": -3.33, "lower_mark_eV": -5.0, "upper_mark_eV": -0.9}, "Br 4p": {"electrons_per_atom": 5.5, "centre_eV": -1.81, "lower_mark_eV": -4.0, "upper_mark_eV": -0.4}}, "shares_within_0.3_eV_of_the_valence_band_top_percent": {"Br 4p": 73, "Cu 3d": 17, "Co 3d": 9, "the rest": 2}, "shares_within_0.3_eV_of_the_conduction_band_bottom_percent": {"Br 4p": 52, "Cu 3d": 42, "Co 3d": 2, "the rest": 4}, "shares_of_the_highest_filled_state_percent": {"Br 4p": 72, "Cu 3d": 18, "Co 3d": 8, "the rest": 1}, "shares_of_the_lowest_empty_state_percent": {"Br 4p": 51, "Cu 3d": 44, "Co 3d": 2, "the rest": 3}}, "structure": {"cell": {"a": 9.404, "b": 11.867, "c": 9.008, "beta": 108.91}, "sites": [["Rb", "4e", 0, 0.3603, 0.25], ["Cu", "4a", 0, 0, 0], ["Co", "4e", 0, 0.7033, 0.25], ["Br", "4e", 0, 0.0716, 0.25], ["Br", "8f", 0.1215, 0.179, 0.605], ["Br", "8f", 0.1781, 0.4077, 0.9461]], "relaxed_in": "r²SCAN+U+rVV10 (U = 2.3 eV on Co)", "starting_structure": "a calculated one from the Alexandria database"}, "ground_state": {"method": "r²SCAN+U+rVV10", "program": "our DFT code", "energy_above_hull_meV_per_atom": 45, "magnetic_order": "antiferromagnetic", "kind_of_order_is_decided_in_this_method": false}, "notes_on_the_results": {"notes": ["The highest energy at which Rb 4p holds most of the states is −9.23 eV, and the next band begins 3.90 eV above that.", "The remaining notes are on the crystal's structure and ground state.", "The magnetic order is undecided, since the lowest states are too close to rank with confidence.", "The gap depends on the order: in r²SCAN+U+rVV10 and on the same k-points, another state, with a net moment of 3.0 μB per formula unit, has a gap that is 0.16 eV narrower.", "In its magnetic order, a distortion shifts atoms by up to 0.09 Å, which is averaged out in the structure that is given.", "The electrons with a U may settle in several states, and this is the lowest that a search found in this cell.", "The crystal has moments on Cu, which has no U, and in our tests on such compounds the gap in r²SCAN+U+rVV10 was typically a third of HSE06's."]}, "run_times": {"this_property": ["Our DFT code, r²SCAN+U+rVV10 single point with density of states (32 atoms, 48 k-points, 245-point k-mesh for the density of states, spin-polarised): 11 min on 16 vCPUs (Intel Xeon)."]}}